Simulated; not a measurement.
{"defect": "F in place of C", "place": "2.1 Å inside the electrode from interface 1", "stack": "monoclinic HfO₂(001) between Ti₃AlC(001) electrodes", "series": ["The electrode's outermost C site at interface 1, in a stack of monoclinic HfO₂(001) between Ti₃AlC(001) electrodes, by what takes it", "F in place of C, in a stack of monoclinic HfO₂(001) between Ti₃AlC(001) electrodes, by its depth"], "model": "The clean cell has 276 atoms and an area of 132 Å², with sides of 11.5 and 11.6 Å. It repeats the electrode and the oxide with no vacuum, so it's a shorted capacitor with two interfaces, whose outer planes of metal are 18.8 Å apart. The electrode is 5 atomic planes of cubic antiperovskite Ti₃AlC(001), ending in its planes of Ti and Al, as a stand-in for TiAlC. It's strained by −1.7% and −3.0% in the plane, to fit the oxide, which has r²SCAN's lattice. The oxide has its exact formula, with no further oxygen for the electrode. From interface 1 to 2, its planes of 10 cations have 10, 20, 20, 20, 20, 20 and 10 O atoms before, between and after them. The learned potential PET-MAD annealed its faces from 2200 K, with springs that kept the electrode whole and the layers from mixing. r²SCAN took the lowest of 2 such stacks, tried 14 local disturbances on it (none of the last round lowered it by over 0.06 eV), and relaxed its atoms and period. It is one model, and a real interface has many structures.", "method": "Plane-wave PAW DFT, with waves that fade out about a cutoff of 510 eV and end at 561, a shifted 2×2×1 k-mesh and 0.2 eV of Gaussian smearing, extrapolated to none. The meta-GGA r²SCAN relaxed all the atoms. The screened hybrid HSE06, the meta-GGA LAK and the GGA PBEsol are single points on its structures. Each functional's last run had a search for lower electronic states, and a free spin unless a note says otherwise. A hybrid gives the oxide the widest gap of these, and is the least suited to the metal. The learned potential PET-MAD relaxed 11 starts at this site. r²SCAN relaxed 1 of the resulting forms. Before r²SCAN's lowest form was chosen, another learned potential relaxed 64 distortions of the best so far, and r²SCAN relaxed 3 of the new forms that it gave. The lattice is the clean stack's. Every formation energy includes r²SCAN's step to a 4×4×1 mesh, which is −0.02 eV. The oxide's band edges are its bulk's in the same functional, lined up by the potential at its inner atoms. The cell is neutral, so any charge on the defect comes from the electrodes, whose Fermi level sets it. Every value is for this cell's 7.5 × 10¹³ defects per cm², with no correction to a lone defect. Inside the oxide that density favours smaller charges, lowers a positive defect's levels and raises a negative one's. No value has vibrations or temperature.", "known_errors": "Against 10 measured barriers for electrons, in stacks with stoichiometric interfaces, HSE06 was 1.34 eV off on average (42% of their size), mostly too low. That failed our check, as it did no better between like cases than predicting no change. Against 8 measured barriers for electrons, in stacks with oxidised interfaces, HSE06 was 0.80 eV off on average (25% of their size), mostly too low. That failed our check, as it did no better between like cases than predicting no change. A defect's shift of the barrier had the measured sign in 9 of 9 cases in HSE06, as a median over sites, though 7 of those medians were under 0.1 eV. No formation energy or size of a shift was checked. Where this model's barriers differ from a real gate's, a defect inside the oxide can take another charge there, and its energy differs by about its charge times that. In r²SCAN, doubling the cell's area (at one k-point) lowered the formation energies of charged defects inside the oxide by 0.07 to 0.21 eV in HfO₂ (four cases, averaging 3.5% of their mean size) and by 0.4 to 0.5 eV in SiO₂ (three, 23%). It moved two in amorphous Al₂O₃ by −0.1 and +0.7 eV, the second of which had rebuilt the small cell's glass, and two at an interface by up to 0.06 eV. A harder search, from other random starts, agreed within 0.02 eV in 22 of 23 sampled cases, and lowered one O vacancy in a glass by 1.4 eV (23%). Both used only PET-MAD. Further starts from another learned potential lowered 5 of 50 cases by over 0.1 eV, by a median of 0.4 eV (19%) and up to 4.8, and the method says whether this case had those. No search annealed, so a lower form can still be missed, above all in a glass.", "notes": ["In r²SCAN the bonding also changed over 5 Å from the defect (Hf111–O135), which is particular to this model, and the bands' shifts include that dipole.", "In PBEsol the oxide's inner atoms hold a little charge at the Fermi level, in the tails of the electrode's states or in states of their own.", "The defect's forces on r²SCAN's structure reach 0.7 eV/Å in HSE06, so a relaxation of its own would lower that energy.", "With a free spin HSE06 makes a false magnet of this electrode (0.12 μB on its average atom), so its values here have no spin.", "In LAK and r²SCAN the spins of far atoms differ from the clean stack's, which adds noise to that energy."], "conventions": "A formation energy exchanges atoms with F₂ molecules and graphite. A solid element has its r²SCAN structure and no spin. Edges and peaks count from the Fermi level, and the near atoms' places from the defect, with z rising through the oxide from interface 1 to 2. The barrier runs from the Fermi level to the oxide's conduction edge. The bands' shift fades towards a far electrode because the two are shorted. The barrier's shift follows that of the bands back to the nearer interface, and a positive one raises the electrode's effective work function.", "the_site_in_the_clean_stack_in_r²SCAN": [{"atom": "C64", "bonds_angstrom": ["Ti 2.02", "Ti 2.04", "Ti 2.05", "Ti 2.06", "Ti 2.09", "Ti 2.10"], "bader_charge": -2.28}], "formation_energy_eV": {"HSE06": -0.41, "LAK": -1.59, "r²SCAN": -1.41, "PBEsol": -1.08}, "electron_barrier_of_the_clean_interface_eV": {"HSE06": 0.85, "LAK": 0.69, "r²SCAN": 0.57, "PBEsol": 0.41}, "shift_of_that_barrier_eV": {"HSE06": 0.01, "LAK": 0.06, "r²SCAN": 0.05, "PBEsol": 0.02}, "agreement_of_the_functionals": {"formation_energy": "the same sign in all, with a spread of 1.18 eV, or 105% of its mean size", "shift_of_the_barrier": "within 0.02 eV of zero in some, with a spread of 0.05 eV"}, "relaxed_structure": {"r²SCAN": {"bonds_angstrom": {"F277": {"Ti63": 2.05, "Ti72": 2.05, "Ti44": 2.07, "Ti62": 2.08, "Ti65": 2.09}}, "new_bonds_between_host_atoms_angstrom": {"Ti84–O106": 2.17, "Ti84–O117": 2.34, "Hf111–O135": 2.54}, "broken_bonds_angstrom": {"Ti84–Al85": 3.73}, "largest_move_of_a_host_atom_angstrom": {"within 5 Å": 1.1, "beyond": 0.36}, "near_atoms_angstrom": {"F277": [0.0, 0.0, 0.0], "Ti63": [1.36, -1.51, 0.27], "Ti72": [-1.44, 1.46, 0.17], "Ti44": [-0.13, -0.11, -2.06], "Ti62": [1.48, 1.45, 0.13], "Ti65": [-1.49, -1.44, 0.29], "Ti84": [0.24, 0.69, 3.12], "Al91": [-2.71, 0.1, 2.16], "Al43": [2.85, 0.01, -1.99], "Al45": [-0.06, -2.87, -2.03], "Al49": [0.01, 2.92, -1.96], "Al51": [-2.89, 0.02, -2.02], "Al89": [-0.01, 2.97, 1.91], "Al83": [2.95, -0.03, 2.02], "Al85": [-0.13, -2.91, 2.24], "C58": [2.81, -2.86, 0.08], "C73": [-2.84, 2.91, 0.14]}}}, "other_minima_without_the_electronic_search": {"r²SCAN": [{"eV_higher": 0.12, "bonded_to": "five Ti"}, {"eV_higher": 0.89, "bonded_to": "three Ti and one Al"}, {"eV_higher": 1.04, "bonded_to": "three Ti and one Al", "spin_in_the_oxide_muB": 0.1}]}, "electrons": {"HSE06": {"oxide_edges_nearest_the_defect_in_the_clean_stack_eV": {"valence": -4.83, "conduction": 0.85}, "bader_charges": {"F277": -0.94, "Ti63": 1.02, "Ti72": 1.01, "Ti44": 1.04, "Ti62": 1.07, "Ti65": 0.94}, "their_changes_from_the_clean_stack": {"Ti63": -0.21, "Ti72": -0.18, "Ti44": -0.19, "Ti62": -0.18, "Ti65": -0.24}, "shift_of_the_oxide's_bands_eV_by_distance_from_that_interface": {"4 Å": 0.01, "7 Å": 0.0, "9 Å": 0.0, "12 Å": 0.0, "15 Å": -0.01}}, "LAK": {"oxide_edges_nearest_the_defect_in_the_clean_stack_eV": {"valence": -4.11, "conduction": 0.69}, "bader_charges": {"F277": -0.91, "Ti63": 1.17, "Ti72": 1.17, "Ti44": 1.19, "Ti62": 1.23, "Ti65": 1.11}, "their_changes_from_the_clean_stack": {"Ti63": -0.21, "Ti72": -0.18, "Ti44": -0.19, "Ti62": -0.17, "Ti65": -0.23}, "spin_on_the_near_atoms_muB": 1.3, "shift_of_the_oxide's_bands_eV_by_distance_from_that_interface": {"4 Å": 0.05, "7 Å": 0.04, "9 Å": 0.03, "12 Å": 0.02, "15 Å": 0.01}}, "r²SCAN": {"oxide_edges_nearest_the_defect_in_the_clean_stack_eV": {"valence": -4.02, "conduction": 0.57}, "bader_charges": {"F277": -0.91, "Ti63": 1.04, "Ti72": 1.03, "Ti44": 1.05, "Ti62": 1.08, "Ti65": 0.97}, "their_changes_from_the_clean_stack": {"Ti63": -0.19, "Ti72": -0.17, "Ti44": -0.18, "Ti62": -0.17, "Ti65": -0.22}, "spin_on_the_near_atoms_muB": 1.32, "shift_of_the_oxide's_bands_eV_by_distance_from_that_interface": {"4 Å": 0.04, "7 Å": 0.04, "9 Å": 0.02, "12 Å": 0.02, "15 Å": 0.01}}, "PBEsol": {"oxide_edges_nearest_the_defect_in_the_clean_stack_eV": {"valence": -3.56, "conduction": 0.41}, "bader_charges": {"F277": -0.91, "Ti63": 0.91, "Ti72": 0.89, "Ti44": 0.9, "Ti62": 0.94, "Ti65": 0.84}, "their_changes_from_the_clean_stack": {"Ti63": -0.17, "Ti72": -0.16, "Ti44": -0.17, "Ti62": -0.15, "Ti65": -0.2}, "spin_on_the_near_atoms_muB": 0.88, "shift_of_the_oxide's_bands_eV_by_distance_from_that_interface": {"4 Å": 0.02, "7 Å": 0.02, "9 Å": 0.01, "12 Å": 0.0, "15 Å": 0.0}}}, "run_times": ["search of the defect's forms with the learned potential PET-MAD (276 atoms): 280 s on 16 vCPUs (AMD EPYC).", "relaxation with r²SCAN (276 atoms): 187 s on 16 vCPUs (AMD EPYC).", "single point with r²SCAN, 3 runs (276 atoms): 1,720 to 3,830 s each on 32 vCPUs (AMD EPYC, AMD EPYC 9755).", "relaxation with r²SCAN, 6 runs (276 atoms): 1,048 to 3,274 s each on 32 vCPUs (AMD EPYC, AMD EPYC 9755).", "relaxations with a learned potential, and not DFT (276 atoms): 10 s on one shared H100.", "single point with r²SCAN (276 atoms): 109 s on one H200.", "single point with r²SCAN (276 atoms): 1,820 s on 60 vCPUs (AMD EPYC).", "single point with HSE06, 2 runs (276 atoms): 100 to 821 s each on one H200.", "run in the DFT code that needed a larger machine (276 atoms): 1,748 s on 32 vCPUs (AMD EPYC).", "single point with HSE06 (276 atoms): 3,731 s on 60 vCPUs (AMD EPYC).", "single point with LAK, 2 runs (276 atoms): 1,757 to 2,231 s each on 32 vCPUs (AMD EPYC).", "single point with PBEsol, 2 runs (276 atoms): 1,761 to 2,428 s each on 32 vCPUs (AMD EPYC, AMD EPYC 9755)."]}